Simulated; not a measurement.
{"formula": "Ca2Bi4Sb", "space_group": "I4/mmm", "property": "orbital make-up of the electronic states", "method": {"name": "r²SCAN+rVV10, with Löwdin's projections of the states", "program": "our DFT code", "known_error": "In our tests on 61 crystals, our DFT code and VASP agreed within 0.05 eV on a centre and 1 point on a share nine times in ten, but another choice of orbitals often changes a share by 10 to 60% of itself, and typically moves a centre by 0.1 eV, or by 0.3 for an early metal's d and 0.7 for a metal's p."}, "notes": ["Our DFT code projects the states on free atoms' orbitals, made orthogonal by Löwdin's method, and our own script averages over energy, so counts and shares are approximate.", "A shell's centre is the mean energy of the middle 80% of its filled states, over all its element's atoms, and its marks are the means around their 10% and 90% points. Its count includes its share of the bonds, so a formally empty shell has one too.", "Energies are from the Fermi level, and states are counted down to −17 eV. A shell may have gaps between its marks, so its centre is a mean and needn't be a level. Weight in a distant band can pull a mark far out, and the centre too.", "Densities of states are of both spins, and are converged to about 5%, except beside narrow peaks and in dips. Those at the Fermi level are averaged over about 0.1 eV, so beside a steep edge they take in its tail.", "The rest of the states lies in shells that aren't named, such as most elements' outer s, or in no orbital, as between the atoms. Most metals' empty p shells aren't projected on, so their neighbours' counts and shares take in part of that weight.", "The empty d shell of Ca is projected on for the shares, and not for the counts.", "The d shell of Ca is wide enough to take in part of the neighbours' states, so its weight at the Fermi level can be too high.", "These states are calculated without spin–orbit coupling, which would split Bi 6p and Sb 5p."], "values": {"filled_shells": {"Bi 6s": {"electrons_per_atom": 1.9, "centre_eV": -10.87, "lower_mark_eV": -12.4, "upper_mark_eV": -6.7}, "Bi 6p": {"electrons_per_atom": 3.6, "centre_eV": -2.52, "lower_mark_eV": -5.7, "upper_mark_eV": -0.6}, "Sb 5s": {"electrons_per_atom": 1.9, "centre_eV": -9.1, "lower_mark_eV": -11.5, "upper_mark_eV": -4.1}, "Sb 5p": {"electrons_per_atom": 3.5, "centre_eV": -2.98, "lower_mark_eV": -6.3, "upper_mark_eV": -0.6}}, "states_at_the_fermi_level_per_eV_per_atom": 0.48, "mean_states_per_eV_per_atom_in_ranges_from_the_fermi_level": {"−1.5 to 0 eV": 0.54, "−0.3 to 0 eV": 0.49, "0 to 0.3 eV": 0.47, "0 to 1.5 eV": 0.42}, "shares_at_the_fermi_level_percent": {"Bi 6p": 60, "Sb 5p": 15, "Ca 3d": 14, "Bi 6s": 4, "Sb 5s": 2, "the rest": 4}, "states_at_the_fermi_level_per_eV_per_atom_of_its_element": {"Ca 3d": 0.24, "Bi 6s": 0.036, "Bi 6p": 0.5, "Sb 5s": 0.065, "Sb 5p": 0.51}}, "structure": {"cell": {"a": 6.769, "c": 9.701}, "sites": [["Ca", "4c", 0, 0.5, 0], ["Bi", "8f", 0.25, 0.25, 0.25], ["Sb", "2a", 0, 0, 0]], "relaxed_in": "r²SCAN+rVV10", "starting_structure": "a calculated one from the Alexandria database"}, "ground_state": {"method": "r²SCAN+rVV10", "program": "our DFT code", "energy_above_hull_meV_per_atom": 129, "magnetic_order": "none"}, "notes_on_the_results": {"notes": ["Within 1.5 eV of the Fermi level the density of states, per eV and atom and averaged over about 0.1 eV, is highest (0.66) at −1.35 eV. Within 1.5 eV of the Fermi level it is lowest (0.35) at +0.85 eV.", "The remaining notes are on the crystal's structure and ground state.", "The crystal's relaxation began in space group Fmmm with 7 atoms in the primitive cell, and ended within 0.03 Å of the higher symmetry of space group I4/mmm."]}, "run_times": {"this_property": ["Our DFT code, r²SCAN+rVV10 single point with density of states, 2 runs (7 atoms, 8×8×8 k-mesh, 14×14×14 k-mesh for the density of states): 21 to 85 s each on 16 vCPUs.", "Of these, the runs added for the analysis of the shells (methods run: r²SCAN+rVV10) used 23 vCPU-minutes.", "Of these, the runs added for the analysis of the Fermi level (methods run: r²SCAN+rVV10) used 5.6 vCPU-minutes.", "A calculation may also rest on runs that weren't added for it."]}}